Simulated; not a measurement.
{"formula": "Ag2AlAsS4", "space_group": "P1", "property": "large polarons", "method": {"name": "r²SCAN, by Fröhlich's model and Feynman's solution of it, from the band masses, the Born charges and the vibrations at Γ", "program": "dft", "known_error": "In our tests on six simple semiconductors and halides, the electrons' coupling lay within 20% of the value that follows from measurements in five (listed by Devreese, arXiv:cond-mat/0004497) and was half of it in CuCl (whose measured phonon we took from memory), and holes, edges of d or f bands and compounds of Pb, Bi or Po weren't tested."}, "notes": ["Spin–orbit coupling is left out. Where an edge is made of the levels of As, other than s levels, it can change that carrier's mass severalfold, and the other values change with the mass.", "Masses are in electron masses, at the polar phonons' energy from each band edge, and α is the Fröhlich coupling. The model leaves out short-range forces, which can trap a carrier whatever its α.", "Here k is in the reciprocal vectors of the cell that is given.", "The remaining notes are on the crystal's structure and ground state.", "r²SCAN puts Cu's and Ag's filled d levels too high, so such a compound's gap is typically 0.6 to 1.1 eV too narrow, and can close."], "caution": "Some of these results are doubtful; see the notes after them.", "values": {"electron_frohlich_coupling": null, "electron_polaron_binding_meV": null, "electron_polaron_mass_m_e": null, "hole_frohlich_coupling": null, "hole_polaron_binding_meV": null, "hole_polaron_mass_m_e": null, "mean_longitudinal_polar_phonon_meV": null}, "structure": {"cell": {"a": 5.193, "b": 6.283, "c": 6.364, "alpha": 71.73, "beta": 67.52, "gamma": 88.49}, "sites": [["Ag", "1a", 0, 0, 0], ["Ag", "1a", 0.1957, 0.6367, 0.5636], ["Al", "1a", 0.4594, 0.4961, 0.0044], ["As", "1a", 0.6971, 0.2619, 0.4622], ["S", "1a", 0.1368, 0.186, 0.2536], ["S", "1a", 0.3862, 0.8097, 0.7777], ["S", "1a", 0.6532, 0.6141, 0.2235], ["S", "1a", 0.8047, 0.3361, 0.7593]], "relaxed_in": "r²SCAN", "starting_structure": "a calculated one from the Alexandria database"}, "ground_state": {"method": "r²SCAN", "program": "dft", "energy_above_hull_meV_per_atom": 104, "magnetic_order": "none"}, "notes_on_the_results": {"notes": ["A polar vibration is so soft that the coupling depends on small errors in the forces. The lowest polar one lies at 35 cm⁻¹, and its kinetic energy is 88% Ag. Adding (2.5 meV)² to the square of each vibration's energy changes the coupling by more than our limit of 8%.", "ε∞ is 6.65 and ε₀ is 11.0, and 1/ε∞ − 1/ε₀, as a mean over directions, is 0.0587. The longitudinal polar modes that screen most lie between 6 and 52 meV. One mean stands for them only roughly. Of all this, only ε∞ counts as a value.", "Electrons, at the zone-boundary point k = (0, 0, 0.5): the conductivity mass is 0.99, and α uses ⟨√m⟩² = 1.1. Summed over the polar modes, α is 1.62, and with a mean phonon of 24 meV the length √(ħ/2mω) is 12.0 Å. The polaron is bound by 39.9 meV, and its mass is 1.4. By direction and band, the masses run from about 0.53 to 2.1 or more, so one mass stands for them only roughly. None of these numbers for the electrons counts as a value, since they rest on that soft vibration.", "Holes, at a point near k = (0.36, 0.22, 0.27): the conductivity mass is 1.8, and α uses ⟨√m⟩² = 1.9. Summed over the polar modes, α is 2.07, and with a mean phonon of 25 meV the length √(ħ/2mω) is 8.9 Å. The polaron is bound by 52.9 meV, and its mass is 2.9. With the band's anisotropy, the coupling is taken to add to the polaron's mass as α = 2.30 would in a round band. None of these numbers for the holes counts as a value, since they rest on that soft vibration."]}, "run_times": {"this_property": ["r²SCAN DFPT Γ-point phonons, permittivity and Born charges with their ground state (8 atoms, 120 k-points, further k-points of its own for the field's response): 87 s on 16 vCPUs (Intel Xeon).", "r²SCAN single point with band energies, 2 runs (8 atoms, 60 k-points): 21 s (bands at 189 k-points) and 39 s (bands at 393 k-points) on 16 vCPUs (Intel Xeon).", "r²SCAN single point with band energies (8 atoms, 60 k-points, bands at 1 k-point): 10 s on 4 vCPUs (Intel Xeon).", "Together these used 40 vCPU-minutes."]}}